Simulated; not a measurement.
{"stack_from_the_bottom_up": "W(110) | CuAl(010)", "subject": "The electrical resistance and the adhesion of a clean, sharp join of two conductors, as at the floor of a via in a chip's wiring.", "series": ["Sharp joins with W(110) (what changes is the other conductor, and with it the match of the lattices)", "Sharp joins with CuAl(010) (what changes is the other conductor, and with it the match of the lattices)"], "method": {"structure": "Plane-wave PAW r²SCAN in our DFT code, at 0 K, with a smooth cutoff centred on 450 eV and no spin–orbit coupling. The slab has 197 atoms and 135 Å², with vacuum beyond it and a dipole correction. Its crystals share one plane lattice, at which each bulk was relaxed along the normal. Each lead's outer planes keep that bulk's spacing, and the upper ones move as one block. The rest was relaxed with 6 k-points in the plane and 0.2 eV of Gaussian smearing, without spin.", "search": "The learned potentials PET-MAD-XS and PET-MAD proposed forms, in 495 relaxations and short anneals. Those varied each crystal's translation and twin, and the number of each lead's atoms at its face (by whole formula units), which come from or go to its bulk. 2 of 2 independent searches ended within 0.01 J/m² of PET-MAD's lowest. r²SCAN relaxed 7 forms, and the lowest that kept both leads' crystals whole is given. The faces, their terminations and orientation, and the repeat were chosen, and not searched. The interfaces were kept sharp, so mixing and reaction weren't tried.", "resistance": "Landauer transmission at zero bias between two semi-infinite perfect crystals, from plane-wave PAW DFT in our DFT code, in r²SCAN, PBEsol, LAK (the meta-GGA of Lebeda, Aschebrock and Kümmel) and PBEsol+SOC (with spin–orbit coupling), all on one structure. The junction's potential comes from a slab of 392 atoms, with about 15 Å or more of each crystal, k-points that span 38 Å or more, a Gaussian smearing of 0.1 eV and no search for lower electronic states. Each crystal's potential comes from a bulk run of its own. The plane waves fade out smoothly around 450 eV in r²SCAN, 360 eV in PBEsol, 570 eV in LAK and 360 eV in PBEsol+SOC. The conductance per area, G, is averaged over the electrons' energies at 300 K, with the atoms at rest, and is summed over 44 inequivalent k-points in r²SCAN, on a fixed mesh of 14×6. With G₁ and G₂ the perfect crystals' ballistic conductances, the specific resistance is 1/G − (1/G₁ + 1/G₂)/2, a formula that takes the arriving electrons' directions to be randomised. 1 fΩ m² is 10⁻¹⁵ Ω m².", "adhesion": "The work of adhesion parts two materials. A bare lead is left with a perfect, pure face, for which any atoms come from or go to its bulk. Each half keeps the stack's plane lattice, and was shaken and relaxed by r²SCAN, with no search for reconstructions. The energies are single points with 14 k-points and 0.15 eV of smearing, extrapolated to none, each with a search for lower electronic states, which tries other magnetic orders in r²SCAN only. PBEsol and RPBE use r²SCAN's structures, scaled evenly to their own mean volume of the two leads."}, "checks_and_errors": {"resistance": "This method missed its lab check. On sharp joins of 27 pairs of elemental metals, the main method differed from the resistances measured in cold, mostly sputtered multilayers by a factor of 1.8 on average, with 16 too high, and several off by over threefold. A magnet counted by a quarter of the sum of its two spins' resistances. Without the 4 pairs that mix most in those samples the mean factor was 1.6. Where two pairs' measurements differ by over 75%, it ordered them rightly 83% of the time. Through a layer of h-BN it was many orders of magnitude under the one measurement, whose transferred sheet may not have been in clean contact. We found no usable measurement for a conducting liner, a residue or a compound's join. As a second code, SIESTA with TBtrans repeated 88 of our smaller junctions in PBEsol, on the same structures and by the same formula. Of those, 53 had a liner or residue, and 81 were drawn at random. It gave no result on 2 more. It hadn't finished 2 more. Our DFT code's whole resistance differed from SIESTA's by a median 1.9%, and by at most 17%.", "adhesion": "Works of adhesion missed our lab check, on 12 similar pairs, nearly all with Cu. Clean cells at 0 K differed from the measurements, most of which were made hot, by 99% of their size on average (10 too high).", "our_tests_of_these_stacks": "In 12 stacks, longer leads with refined k-points moved the resistance by under 4%, but by 9% through graphene. In eight, denser k-points moved the work by under 1%. Relaxing 4 Å more of each lead moved the work by up to 3%, and the resistance by up to 4% in six joins and by 5, 9 and 21% through three crystalline films. In 12 joins drawn at random, a search of twice the effort from another seed found a form over 0.01 J/m² lower once, by 0.02 J/m². Another orientation can change both values far more. ", "limits": "A real join is often rough, mixed or contaminated. A small repeat has no widely spaced misfit dislocations, and fixes the crystals' orientation and strain."}, "layers_in_r²SCAN": {"lower W": {"crystal": "bcc", "surface_cells": 19, "principal_strains_in_the_plane_percent": [0.3, -0.4], "strain_along_the_normal_percent": 0.1}, "upper CuAl": {"crystal": "space group C2/m", "axes_of_its_indices_A": [12.0, 4.1, 6.9], "surface_cells": 2, "principal_strains_in_the_plane_percent": [0.4, -0.3], "strain_along_the_normal_percent": 0.0, "least_angle_between_its_closest_rows_and_those_of_the_crystal_below_deg": 2}, "atoms_added_to_the_lower_and_the_upper_lead's_perfect_face": [0, 2]}, "resistance": {"by_method": {"r²SCAN": {"specific_resistance_fOhm_m2": 2.9, "conductance_per_fOhm_m2": 0.2314, "perfect_crystal's_ballistic_conductance_per_fOhm_m2": {"lower W": 0.802, "upper CuAl": 0.629}, "percent_of_channels_reflected": {"lower W": 71.1, "upper CuAl": 63.2}, "percent_that_must_reflect_for_want_of_a_channel_at_the_same_wavevector_of_this_cell": {"lower W": 24.0, "upper CuAl": 3.0}, "change_in_the_resistance_on_every_other_k_point_percent": 4.3}, "PBEsol": {"specific_resistance_fOhm_m2": 2.65, "conductance_per_fOhm_m2": 0.2505, "perfect_crystal's_ballistic_conductance_per_fOhm_m2": {"lower W": 0.897, "upper CuAl": 0.638}, "percent_of_channels_reflected": {"lower W": 72.1, "upper CuAl": 60.8}, "percent_that_must_reflect_for_want_of_a_channel_at_the_same_wavevector_of_this_cell": {"lower W": 30.0, "upper CuAl": 1.0}, "change_in_the_resistance_on_every_other_k_point_percent": 5.7}, "LAK": {"specific_resistance_fOhm_m2": 3.26, "conductance_per_fOhm_m2": 0.2099, "perfect_crystal's_ballistic_conductance_per_fOhm_m2": {"lower W": 0.705, "upper CuAl": 0.627}, "percent_of_channels_reflected": {"lower W": 70.2, "upper CuAl": 66.5}, "percent_that_must_reflect_for_want_of_a_channel_at_the_same_wavevector_of_this_cell": {"lower W": 18.0, "upper CuAl": 7.0}, "change_in_the_resistance_on_every_other_k_point_percent": 1.2}, "PBEsol+SOC": {"specific_resistance_fOhm_m2": 2.96, "conductance_per_fOhm_m2": 0.227, "perfect_crystal's_ballistic_conductance_per_fOhm_m2": {"lower W": 0.757, "upper CuAl": 0.638}, "percent_of_channels_reflected": {"lower W": 70.0, "upper CuAl": 64.4}, "percent_that_must_reflect_for_want_of_a_channel_at_the_same_wavevector_of_this_cell": {"lower W": 20.0, "upper CuAl": 5.0}, "change_in_the_resistance_on_every_other_k_point_percent": 3.8}}, "range_across_methods_as_percent_of_their_mean": 20.5, "what_it_adds_to_a_via_of_10_by_10_nm_in_r²SCAN_ohm": 29.0, "specific_resistance_if_the_join_scattered_every_electron_at_random_from_r²SCAN's_leads_fOhm_m2": 1.42}, "adhesion": {"lower W | upper CuAl": {"work_of_adhesion_J_m2": {"r²SCAN": 3.8, "PBEsol": 3.93, "RPBE": 3.2}, "work_functions_of_the_parted_faces_in_r²SCAN_eV": {"lower half": 4.86, "upper half": 4.73}}}, "with_copper_for_comparison": {"Cu(111) | W(110)": {"specific_resistance_fOhm_m2": {"r²SCAN": 3.02, "PBEsol": 2.52, "LAK": 4.1, "PBEsol+SOC": 2.96}, "work_of_adhesion_J_m2": {"r²SCAN": 3.84, "PBEsol": 4.06, "RPBE": 3.1}}}, "bonds_and_charges_in_r²SCAN": {"lower W | upper CuAl": {"spacing_of_the_two_first_layers_A": 2.25, "their_ranges_of_heights_A": [0.15, 0.56], "pairs_of_the_two_materials": {"W-Al": {"shortest_A": 2.62, "within_3.19_A": {"per_nm2": 24.5, "mean_A": 2.77}}, "W-Cu": {"shortest_A": 2.6, "within_3.32_A": {"per_nm2": 21.5, "mean_A": 2.8}}}, "atoms_at_the_interface": {"lower W": {"W": {"atoms": 19}}, "upper CuAl": {"Al": {"atoms": 11}, "Cu": {"atoms": 11}}}}, "the leads' deeper relaxed planes": {"lower W": {"W": {"atoms": 38}}, "upper CuAl": {"Al": {"atoms": 20}, "Cu": {"atoms": 20}}}}, "structure": {"about": "The relaxed slab. Its first 38 atoms and its next 40 are perfect crystal, which the lower and the upper lead continue.", "cell_A": [[6.8805, 0.0, 0.0], [0.0053, 19.5904, 0.0], [0.0, 0.0, 33.0]], "atoms_A": [["W", 1.452, 13.404, 8.742], ["W", 3.987, 12.373, 8.742], ["W", 6.521, 11.342, 8.742], ["W", 2.176, 10.311, 8.742], ["W", 4.71, 9.28, 8.742], ["W", 0.364, 8.249, 8.742], ["W", 2.899, 7.218, 8.742], ["W", 5.434, 6.186, 8.742], ["W", 1.088, 5.155, 8.742], ["W", 3.622, 4.124, 8.742], ["W", 6.157, 3.093, 8.742], ["W", 1.811, 2.062, 8.742], ["W", 4.346, 1.031, 8.742], ["W", 0.0, 0.0, 8.742], ["W", 2.54, 18.559, 8.742], ["W", 5.075, 17.528, 8.742], ["W", 0.729, 16.497, 8.742], ["W", 3.263, 15.466, 8.742], ["W", 5.798, 14.435, 8.742], ["W", 1.814, 11.857, 6.5], ["W", 4.349, 10.826, 6.5], ["W", 0.003, 9.795, 6.5], ["W", 2.537, 8.764, 6.5], ["W", 5.072, 7.733, 6.5], ["W", 0.726, 6.702, 6.5], ["W", 3.261, 5.671, 6.5], ["W", 5.795, 4.64, 6.5], ["W", 1.45, 3.609, 6.5], ["W", 3.984, 2.578, 6.5], ["W", 6.519, 1.547, 6.5], ["W", 2.173, 0.516, 6.5], ["W", 4.713, 19.075, 6.5], ["W", 0.367, 18.044, 6.5], ["W", 2.902, 17.013, 6.5], ["W", 5.436, 15.982, 6.5], ["W", 1.09, 14.951, 6.5], ["W", 3.625, 13.919, 6.5], ["W", 6.16, 12.888, 6.5], ["Al", 1.119, 15.113, 23.886], ["Al", 1.116, 5.318, 23.886], ["Al", 3.223, 11.742, 23.886], ["Al", 3.221, 1.947, 23.886], ["Al", 5.894, 18.485, 23.886], ["Al", 5.892, 8.689, 23.886], ["Al", 5.376, 13.916, 23.886], ["Al", 5.374, 4.121, 23.886], ["Al", 3.742, 16.31, 23.886], ["Al", 3.739, 6.515, 23.886], ["Cu", 1.117, 10.216, 23.886], ["Cu", 1.115, 0.42, 23.886], ["Cu", 1.0, 12.738, 23.886], ["Cu", 0.998, 2.943, 23.886], ["Cu", 1.237, 17.488, 23.886], ["Cu", 1.234, 7.693, 23.886], ["Cu", 5.681, 11.284, 23.886], ["Cu", 5.679, 1.489, 23.886], ["Cu", 3.436, 18.942, 23.886], ["Cu", 3.434, 9.147, 23.886], ["Al", 4.558, 10.216, 25.918], ["Al", 4.555, 0.42, 25.918], ["Al", 6.662, 6.844, 25.918], ["Al", 6.665, 16.639, 25.918], ["Al", 2.453, 13.587, 25.918], ["Al", 2.45, 3.792, 25.918], ["Al", 1.935, 9.019, 25.918], ["Al", 1.937, 18.814, 25.918], ["Al", 0.3, 11.412, 25.918], ["Al", 0.297, 1.617, 25.918], ["Cu", 4.556, 5.318, 25.918], ["Cu", 4.559, 15.113, 25.918], ["Cu", 4.439, 7.841, 25.918], ["Cu", 4.442, 17.636, 25.918], ["Cu", 4.676, 12.59, 25.918], ["Cu", 4.673, 2.795, 25.918], ["Cu", 2.24, 6.387, 25.918], ["Cu", 2.242, 16.182, 25.918], ["Cu", 6.875, 14.044, 25.918], ["Cu", 6.873, 4.249, 25.918], ["W", 0.347, 18.028, 15.449], ["W", 2.917, 17.002, 15.433], ["W", 5.448, 15.975, 15.477], ["W", 1.105, 14.973, 15.473], ["W", 3.649, 13.938, 15.438], ["W", 6.216, 12.898, 15.416], ["W", 1.875, 11.872, 15.428], ["W", 4.394, 10.854, 15.392], ["W", 0.058, 9.803, 15.445], ["W", 2.616, 8.77, 15.458], ["W", 5.144, 7.705, 15.5], ["W", 0.727, 6.688, 15.536], ["W", 3.236, 5.687, 15.504], ["W", 5.74, 4.628, 15.45], ["W", 1.383, 3.607, 15.451], ["W", 3.884, 2.565, 15.461], ["W", 6.464, 1.523, 15.412], ["W", 2.148, 0.487, 15.381], ["W", 4.674, 19.05, 15.409], ["W", 0.731, 16.489, 13.223], ["W", 3.273, 15.468, 13.22], ["W", 5.814, 14.438, 13.214], ["W", 1.473, 13.413, 13.209], ["W", 4.01, 12.377, 13.196], ["W", 6.553, 11.342, 13.198], ["W", 2.202, 10.31, 13.207], ["W", 4.742, 9.274, 13.219], ["W", 0.39, 8.242, 13.24], ["W", 2.911, 7.213, 13.254], ["W", 5.432, 6.188, 13.25], ["W", 1.073, 5.163, 13.25], ["W", 3.593, 4.127, 13.229], ["W", 6.122, 3.095, 13.213], ["W", 1.78, 2.066, 13.197], ["W", 4.32, 1.036, 13.2], ["W", 6.859, -0.005, 13.197], ["W", 2.527, 18.553, 13.197], ["W", 5.072, 17.526, 13.203], ["W", 1.098, 14.95, 10.984], ["W", 3.635, 13.921, 10.976], ["W", 6.173, 12.888, 10.98], ["W", 1.829, 11.855, 10.981], ["W", 4.364, 10.823, 10.982], ["W", 0.016, 9.792, 10.985], ["W", 2.549, 8.761, 10.991], ["W", 5.078, 7.729, 10.994], ["W", 0.728, 6.701, 10.999], ["W", 3.258, 5.672, 10.999], ["W", 5.788, 4.642, 10.993], ["W", 1.435, 3.614, 10.988], ["W", 3.97, 2.581, 10.985], ["W", 6.504, 1.548, 10.979], ["W", 2.16, 0.518, 10.977], ["W", 4.701, 19.075, 10.978], ["W", 0.361, 18.043, 10.978], ["W", 2.899, 17.01, 10.979], ["W", 5.439, 15.98, 10.982], ["Al", 4.59, 12.455, 17.576], ["Al", 5.56, 2.783, 17.571], ["Al", 5.207, 9.612, 17.596], ["Al", 6.783, 16.618, 17.769], ["Al", 2.166, 13.505, 17.68], ["Al", 2.837, 3.975, 17.767], ["Al", 1.12, 8.721, 17.665], ["Al", 2.154, 18.557, 17.592], ["Al", 0.288, 11.482, 17.622], ["Al", 6.394, 19.52, 17.57], ["Cu", 3.758, 7.773, 17.696], ["Cu", 4.456, 15.044, 17.796], ["Cu", 1.982, 6.303, 17.852], ["Cu", 4.52, 17.637, 17.701], ["Cu", 2.791, 10.591, 17.656], ["Cu", 4.685, 5.427, 17.748], ["Cu", 0.259, 4.602, 17.733], ["Cu", 2.271, 16.028, 17.79], ["Cu", 6.686, 14.101, 17.763], ["Cu", 6.353, 7.049, 18.09], ["Al", 1.075, 5.354, 19.917], ["Al", 1.101, 15.09, 19.795], ["Al", 3.217, 1.987, 19.839], ["Al", 3.16, 11.775, 19.941], ["Al", 5.971, 8.677, 20.05], ["Al", 5.895, 18.374, 19.947], ["Al", 5.395, 4.185, 19.804], ["Al", 5.334, 13.92, 19.839], ["Al", 3.762, 6.51, 19.811], ["Al", 3.746, 16.335, 19.795], ["Cu", 1.09, 0.384, 19.675], ["Cu", 1.14, 10.243, 19.766], ["Cu", 0.933, 2.948, 19.726], ["Cu", 0.886, 12.728, 19.824], ["Cu", 1.336, 7.72, 19.898], ["Cu", 1.31, 17.469, 19.816], ["Cu", 5.632, 1.393, 19.707], ["Cu", 5.611, 11.211, 19.709], ["Cu", 3.494, 9.221, 19.739], ["Cu", 3.485, 18.999, 19.743], ["Al", 4.553, 0.425, 21.842], ["Al", 4.536, 10.222, 21.861], ["Al", 6.675, 16.613, 21.907], ["Al", 6.665, 6.794, 21.945], ["Al", 2.447, 3.801, 21.891], ["Al", 2.439, 13.605, 21.897], ["Al", 1.956, 18.832, 21.812], ["Al", 1.977, 9.07, 21.849], ["Al", 0.273, 1.591, 21.796], ["Al", 0.252, 11.393, 21.832], ["Cu", 4.553, 15.12, 21.857], ["Cu", 4.554, 5.314, 21.865], ["Cu", 4.419, 17.634, 21.847], ["Cu", 4.437, 7.836, 21.86], ["Cu", 4.679, 2.799, 21.822], ["Cu", 4.683, 12.593, 21.836], ["Cu", 2.254, 16.177, 21.849], ["Cu", 2.269, 6.4, 21.856], ["Cu", 6.857, 4.206, 21.85], ["Cu", 6.857, 14.046, 21.858], ["Al", 1.434, 1.817, 17.526], ["Cu", 3.938, 0.823, 17.618]]}, "run_times": ["r²SCAN relaxation of a bulk crystal, in our DFT code, 2 runs (1 to 10 atoms): 5 to 211 s each on 8 vCPUs (AMD EPYC).", "r²SCAN relaxation of the bulk crystals on their common plane lattice, in our DFT code (10 atoms): 204 s on 16 vCPUs (AMD EPYC).", "search for the stack's forms with the learned potentials PET-MAD-XS and PET-MAD, 2 runs (195 to 197 atoms): 1,238 to 1,714 s each on 16 vCPUs (AMD EPYC, Intel Xeon).", "r²SCAN relaxation of the stack, in our DFT code, 7 runs (193 to 199 atoms): 177 to 747 s each on 32 vCPUs (AMD EPYC, AMD EPYC 9755, Intel Xeon).", "r²SCAN single point of a strained bulk crystal, in our DFT code (10 atoms): 471 s on 16 vCPUs (Intel Xeon).", "r²SCAN single point, in our DFT code (197 atoms): 2,888 s on 32 vCPUs (AMD EPYC 9755).", "r²SCAN relaxation of one of the parted halves, in our DFT code, 2 runs (95 to 100 atoms): 115 to 130 s each on 16 vCPUs (AMD EPYC).", "r²SCAN single point, in our DFT code, 2 runs (95 to 100 atoms): 581 to 1,485 s each on 16 vCPUs (AMD EPYC).", "PBEsol relaxation of a bulk crystal, in our DFT code (1 atoms): 4 s on 8 vCPUs (AMD EPYC).", "PBEsol relaxation of a bulk crystal, in our DFT code (10 atoms): 85 s on 16 vCPUs (AMD EPYC).", "PBEsol single point, in our DFT code, 2 runs (95 to 100 atoms): 433 to 2,161 s each on 16 vCPUs (AMD EPYC, Intel Xeon).", "RPBE relaxation of a bulk crystal, in our DFT code (1 atoms): 5 s on 8 vCPUs (AMD EPYC).", "RPBE relaxation of a bulk crystal, in our DFT code (10 atoms): 83 s on 16 vCPUs (AMD EPYC).", "RPBE single point, in our DFT code, 2 runs (95 to 100 atoms): 260 to 645 s each on 16 vCPUs (AMD EPYC).", "PBEsol single point, in our DFT code (197 atoms): 41 s on one H100.", "RPBE single point, in our DFT code (197 atoms): 1,802 s on 32 vCPUs (AMD EPYC 9755).", "PBEsol single point of a strained bulk crystal, in our DFT code (10 atoms): 814 s on 16 vCPUs (Intel Xeon).", "RPBE single point of a strained bulk crystal, in our DFT code, in which at least one calculation stopped for want of memory, 2 runs: 128 to 165 s each on 16 vCPUs (AMD EPYC, Intel Xeon).", "RPBE single point of a strained bulk crystal, in our DFT code (10 atoms): 30 s on one H100.", "r²SCAN transmission in our DFT code (392 atoms): 257 s on one H100.", "PBEsol transmission in our DFT code (392 atoms): 230 s on one H100.", "LAK transmission in our DFT code (392 atoms): 595 s on one H100.", "transmission in our DFT code, with no result as it ran out of memory: 173 s on one H100.", "PBEsol+SOC transmission in our DFT code, in which at least one calculation stopped for want of memory: 9 s on 32 vCPUs (Intel Xeon).", "PBEsol+SOC transmission in our DFT code (392 atoms): 1,584 s on one H100."]}